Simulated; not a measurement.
{"formula": "Hf3GaC2", "space_group": "P6_3/mmc", "property": "phonon spectrum", "method": {"name": "harmonic phonons by finite displacements in r²SCAN", "program": "The DFT code for the forces and phonopy 4.13 for the interpolation, with our own scripts for the force constants and sums", "known_error": "In our tests on crystals that r²SCAN makes metals without moments, the entropy at 298 K was typically 2% from the measured one and at worst 13% too low (13 crystals), the highest optical frequency at Γ, without any longitudinal shift, typically 4% and at worst 14% (14), and the zone's boundary wasn't tested."}, "notes": ["The force constants are from frozen waves at 8 distinct wavevectors, on a superlattice that is at least 13 Å across.", "The electrons are smeared by 0.15 eV, which weakens any anomaly that comes from the Fermi surface.", "The sums over the modes are given whether or not the crystal survives to each temperature, and leave out anharmonicity, thermal expansion and the electrons' part.", "The k-points can move a metal's low modes far: in our tests a denser mesh raised one by half in one metal, and made a large imaginary one real in another.", "An instability that the Fermi surface causes between the calculated wavevectors could be missed, as could a weak one to a uniform strain.", "The Debye temperature is that of a Debye spectrum with the same mean frequency, and can lie far from the usual one, which rests on the sound waves.", "The dispersion's lines are in the reciprocal axes of the conventional cell, and run from Γ up to the wave that doubles the primitive cell. A point with * is interpolated, which is least sure for the lowest branches, and can make a real mode imaginary.", "The values leave out spin–orbit coupling."], "structure": {"cell": {"a": 3.291, "c": 19.188}, "sites": [["Hf", "2a", 0, 0, 0], ["Hf", "4f", "1/3", "2/3", 0.1334], ["Ga", "2b", 0, 0, 0.25], ["C", "4f", "1/3", "2/3", 0.5722]], "relaxed_in": "r²SCAN", "starting_structure": "a calculated one from the Alexandria database"}, "values": {"has_imaginary_modes": false, "highest_frequency_cm-1": 663, "optical_frequencies_at_gamma_cm-1": [44, 44, 66, 76, 76, 97, 97, 106, 106, 114, 115, 115, 140, 140, 141, 141, 144, 180, 210, 220, 236, 484, 502, 566, 566, 567, 567, 580, 580, 582, 582, 619, 624], "frequencies_at_zone_boundary_cm-1": {"A": [27, 27, 27, 27, 42, 42, 87, 87, 87, 87, 112, 112, 112, 112, 130, 130, 141, 141, 141, 141, 194, 194, 230, 230, 494, 494, 566, 566, 566, 566, 581, 581, 581, 581, 622, 622], "M": [49, 50, 76, 78, 133, 136, 137, 138, 142, 143, 144, 150, 151, 153, 154, 156, 169, 183, 185, 186, 195, 213, 216, 226, 536, 539, 552, 556, 583, 583, 590, 590, 619, 621, 662, 663], "L": [50, 50, 77, 77, 134, 134, 139, 139, 141, 141, 147, 147, 154, 154, 154, 154, 175, 175, 186, 186, 203, 203, 223, 223, 537, 537, 554, 554, 583, 583, 590, 590, 620, 620, 662, 662]}, "dispersion_cm-1": {"(ζ, 0, 0)": {"ζ = 0": [0, 0, 0, 44, 44, 66, 76, 76, 97, 97, 106, 106, 114, 115, 115, 140, 140, 141, 141, 144, 180, 210, 220, 236, 484, 502, 566, 566, 567, 567, 580, 580, 582, 582, 619, 624], "ζ = 1/4": [68, 82, 88, 89, 92, 99, 110, 112, 118, 124, 125, 128, 139, 147, 148, 149, 152, 155, 165, 175, 193, 202, 217, 221, 521, 524, 572, 573, 573, 575, 585, 586, 596, 597, 618, 618], "ζ = 1/2": [49, 50, 76, 78, 133, 136, 137, 138, 142, 143, 144, 150, 151, 153, 154, 156, 169, 183, 185, 186, 195, 213, 216, 226, 536, 539, 552, 556, 583, 583, 590, 590, 619, 621, 662, 663]}, "(ζ, ζ, 0)": {"ζ = 0": [0, 0, 0, 44, 44, 66, 76, 76, 97, 97, 106, 106, 114, 115, 115, 140, 140, 141, 141, 144, 180, 210, 220, 236, 484, 502, 566, 566, 567, 567, 580, 580, 582, 582, 619, 624], "ζ = 1/3*": [75, 75, 82, 82, 138, 143, 148, 148, 152, 152, 154, 161, 161, 164, 164, 165, 178, 185, 192, 192, 192, 192, 212, 213, 547, 547, 550, 550, 603, 605, 623, 623, 623, 623, 636, 639], "ζ = 1/2": [49, 50, 76, 78, 133, 136, 137, 138, 142, 143, 144, 150, 151, 153, 154, 156, 169, 183, 185, 186, 195, 213, 216, 226, 536, 539, 552, 556, 583, 583, 590, 590, 619, 621, 662, 663]}, "(0, 0, ζ)": {"ζ = 0": [0, 0, 0, 44, 44, 66, 76, 76, 97, 97, 106, 106, 114, 115, 115, 140, 140, 141, 141, 144, 180, 210, 220, 236, 484, 502, 566, 566, 567, 567, 580, 580, 582, 582, 619, 624], "ζ = 1/4*": [14, 14, 22, 39, 39, 59, 79, 79, 94, 94, 109, 109, 115, 115, 120, 140, 141, 141, 141, 141, 184, 204, 224, 234, 488, 500, 566, 566, 566, 566, 580, 580, 581, 581, 620, 624], "ζ = 1/2": [27, 27, 27, 27, 42, 42, 87, 87, 87, 87, 112, 112, 112, 112, 130, 130, 141, 141, 141, 141, 194, 194, 230, 230, 494, 494, 566, 566, 566, 566, 581, 581, 581, 581, 622, 622]}}, "density_of_states": {"bin_width_cm-1": 40, "percent_of_modes": [0, 7, 11, 27, 15, 7, 0, 0, 0, 0, 0, 0, 1, 7, 13, 9, 2]}, "mean_frequency_cm-1": 291, "mean_frequency_by_element_cm-1": {"Hf": 152, "Ga": 126, "C": 580}, "debye_temperature_of_the_mean_frequency_K": 558, "widest_gap_cm-1": 248, "branch_groups": [{"branches": 24, "range_cm-1": [0, 236], "kinetic_energy_percent": {"Hf": 74, "Ga": 25}}, {"branches": 12, "range_cm-1": [484, 663], "kinetic_energy_percent": {"C": 99}}], "zero_point_energy_meV_per_atom": 54.1, "vibrational_free_energy_meV_per_atom": {"50 K": 54, "100 K": 51, "200 K": 37, "298 K": 14, "600 K": -94, "1000 K": -294}, "vibrational_entropy_J_per_K_mol_atoms": {"50 K": 2.4, "100 K": 8.4, "200 K": 18.5, "298 K": 26.1, "600 K": 41.6, "1000 K": 53.9}, "isochoric_heat_capacity_J_per_K_mol_atoms": {"50 K": 5.4, "100 K": 11.8, "200 K": 17.4, "298 K": 20.4, "600 K": 23.5, "1000 K": 24.4}, "isochoric_specific_heat_at_298_K_J_per_g_K": 0.194, "mean_on_site_force_constant_N_per_m": {"Hf": 273, "Ga": 80, "C": 241}, "rms_displacement_along_one_axis_at_298_K_Å": {"Hf": 0.051, "Ga": 0.108, "C": 0.061}, "rms_displacement_along_one_axis_at_0_K_Å": {"Hf": 0.026, "Ga": 0.049, "C": 0.05}, "rms_displacement_by_axis_at_298_K_Å": {"Hf": {"c": 0.053, "perpendicular to c": 0.05}, "Ga": {"c": 0.059, "perpendicular to c": 0.125}, "C": {"c": 0.064, "perpendicular to c": 0.059}}}, "ground_state": {"method": "r²SCAN", "program": "dft", "energy_above_hull_meV_per_atom": 0, "magnetic_order": "none"}, "notes_on_the_results": {"notes": ["The zone's boundary is listed only where a wave doubles the cell. The softest mode there has 88% of its kinetic energy on Hf, and moves the atoms mostly perpendicular to c."]}, "run_times": {"this_property": ["r²SCAN single point (12 atoms, 1,024 k-points): 45 s on 4 vCPUs (Intel Xeon).", "r²SCAN single point, 47 runs: from 51 s (12 atoms, 1,024 k-points) to 18 min (48 atoms, 256 k-points) on 16 vCPUs, summing to 4.8 h.", "phonopy, phonon spectrum and thermal properties from given force constants (12 atoms): 2 s on 4 vCPUs (AMD EPYC).", "phonopy, phonon density of states from given force constants (12 atoms): 2 s on 4 vCPUs (AMD EPYC).", "phonopy, phonon dispersion from given force constants (12 atoms): 2 s on 4 vCPUs (AMD EPYC).", "Together these used 77 vCPU-hours."]}}